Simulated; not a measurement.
{"formula": "HfTiCu2Sn4", "space_group": "P4mm", "property": "surface energy and work function", "of": {"face": "(1 0 1)", "terminations": ["half a plane of Sn, with Sn at 0.55 Å beneath it as cut", "half a plane of Sn, with CuSn at 0.65 Å beneath it as cut"]}, "method": {"name": "r²SCAN on a slab", "program": "dft", "known_error": "In our r²SCAN tests, work functions were 0.2 eV too low on average and up to 0.7 (37 faces of 16 crystals), and five elements' mean surface energies within 21% of measurement; compounds' are untested."}, "notes": ["The surface stress is rough: in our test on one face of a metal, it went from 0.8 to 1.9 N/m with the mesh and the thickness.", "The cut leaves half of one plane on each side, and a face that ends in a whole plane can have very different values.", "The slab's two sides differ, so its energy and stress are their means, and any pair of numbers is in the order of the terminations.", "The slab is bare and stoichiometric. A learned potential (PET-OMat) chose its cut and starting positions, from which r²SCAN relaxed it, with its middle held. A reconstruction may have been missed, and no other thickness was tried.", "The values leave out spin–orbit coupling.", "The remaining notes are on the crystal's structure and ground state.", "r²SCAN puts grey tin, the reference for Sn, about 0.1 eV per atom too far below white tin, the metal (against the real difference in Mehl et al., arXiv:2010.07168). So a metal's formation energy can be about 0.1 eV too high for each Sn atom, as our fit to measured intermetallics also finds, with a wide scatter. That changes its energy above the hull only where elemental Sn is a competing phase."], "structure": {"cell": {"a": 4.121, "c": 9.041}, "sites": [["Hf", "1a", 0, 0, 0], ["Ti", "1b", 0.5, 0.5, 0.5007], ["Cu", "2c", 0.5, 0, 0.7468], ["Sn", "1a", 0, 0, 0.5701], ["Sn", "1b", 0.5, 0.5, 0.9245], ["Sn", "2c", 0.5, 0, 0.2569]], "relaxed_in": "r²SCAN", "starting_structure": "a calculated one from the Open Quantum Materials Database", "slab": {"atoms": 48, "thickness_A": 11.2, "surface_cell": {"a": 8.24, "b": 9.94, "gamma": 90.0}}}, "values": {"mean_surface_energy_J_per_m2": 1.17, "work_function_eV": [4.53, 4.62], "mean_tensile_surface_stress_averaged_over_directions_N_per_m": 2.2, "outer_atoms_move_out_from_slab_middle_A": [{"Sn": -0.2}, {"Sn": -0.01}]}, "ground_state": {"method": "r²SCAN", "program": "dft", "energy_above_hull_meV_per_atom": 51, "magnetic_order": "none"}, "notes_on_the_results": {"notes": ["The cut breaks 17.1 Sn–Sn (2.91 to 3.64 Å), 7.3 Cu–Sn (2.61 Å), 7.3 Hf–Sn (2.99 to 3.10 Å), 7.3 Ti–Sn (2.98 to 3.02 Å), 4.9 Cu–Cu (2.91 Å), 2.4 Hf–Cu (3.08 Å) and 2.4 Ti–Cu (3.03 Å) bonds per nm², for the two new faces together.", "Another cut of this face gives 1.14 J/m², as the mean of its two sides."]}, "run_times": {"this_property": ["The learned potential PET-OMat, first guess at the structure, which DFT may not use (8 atoms): 13 s on 4 vCPUs (AMD EPYC).", "The learned potential PET-OMat, screening and relaxations of candidate slabs, 3 runs (at most 112 atoms): from 23 s (1 face) to 3.3 min (12 faces) on 16 vCPUs, summing to 4.3 min.", "r²SCAN relaxation in a fixed cell, 4 runs (cell with vacuum): from 37 s (16 atoms, 81 k-points, 4 steps) to 53 min (48 atoms, 20 k-points, 13 steps) on 16 vCPUs, summing to 73 min.", "r²SCAN single point, 5 runs: from 24 s (16 atoms, 196 k-points, cell with vacuum) to 5.1 min (48 atoms, 42 k-points, cell with vacuum) on 16 vCPUs, summing to 11 min.", "r²SCAN single point, 3 runs (8 atoms): from 61 s (1,568 k-points) to 2.7 min (1,512 k-points) on 4 vCPUs (AMD EPYC), summing to 5.2 min.", "Together these used 24 vCPU-hours.", "These runs were for 4 cuts of its faces together."]}}